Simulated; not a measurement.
{"formula": "BaAu2SiTe4", "space_group": "I222", "property": "second-order optical susceptibility", "method": {"name": "r²SCAN perturbation theory to third order, for the electrons at low frequency with the ions held, on the structure from r²SCAN+rVV10", "program": "The DFT code, with our own scripts for the figures over directions", "known_error": "The error of these figures isn't known, since our tests against measurement counted no such run."}, "notes": ["The response has local fields but no excitons, and keeps r²SCAN's own gap, which is about 0.3 eV on its k-mesh, though a mesh can miss the band edges.", "The values leave out spin–orbit coupling.", "The remaining notes are on the crystal's structure and ground state.", "The ground state's two gaps alone don't show whether spin–orbit coupling has inverted the bands.", "Without spin–orbit coupling, a narrow gap in r²SCAN+rVV10 of a compound of Sb, Te, Hg or Tl can be too wide as well as too narrow."], "caution": "Some of these results are doubtful; see the notes after them.", "structure": {"cell": {"a": 7.174, "b": 8.279, "c": 8.738}, "sites": [["Ba", "2a", 0, 0, 0], ["Au", "4j", 0, 0.5, 0.1676], ["Si", "2c", 0, 0, 0.5], ["Te", "8k", 0.201, 0.1814, 0.6653]], "relaxed_in": "r²SCAN+rVV10", "starting_structure": "a calculated one from the Open Quantum Materials Database"}, "values": {"powder_d_pm_per_V": null, "largest_d_with_pump_and_harmonic_polarised_alike_pm_per_V": null}, "ground_state": {"method": "r²SCAN+rVV10", "program": "dft", "energy_above_hull_meV_per_atom": 39, "magnetic_order": "none"}, "notes_on_the_results": {"notes": ["This run failed a check, so its figures are only in these notes, as calculated, and aren't given as values. In r²SCAN+rVV10 the gap is only 0.24 eV, under our limit of 0.3 eV, below which a response of third order may be far off. In r²SCAN+rVV10 the least direct gap is only 0.24 eV, under our limit of 0.7 eV, below which a response of third order depends strongly on the gap, and may not be converged.", "d = χ⁽²⁾/2 in pm/V, with x, y and z along a, b and c: d₁₄ = +73.1, and symmetry gives the rest.", "Kurtz and Perry's root mean square over orientations, as for a powder, is 61.8 pm/V. With the pump and its harmonic polarised alike, d reaches 84.4 pm/V, at θ = 55° from z and φ = 45° from x.", "The electrons' refractive index at low frequency is 3.202 for light polarised along a, 2.898 along b and 2.762 along c. Miller's ratio, the powder's d over the cube of the mean susceptibility of 7.76, is 0.132 pm/V. The run bounds its own numerical error at 0.42 pm/V in an entry of d.", "A polar vibration, at 11 cm⁻¹, is too near zero to tell whether the crystal would distort."]}, "run_times": {"this_property": ["r²SCAN DFPT Raman tensors and χ⁽²⁾ with their ground state (8 atoms, 4×4×4 k-mesh, 6×6×6 k-mesh for the density and further k-points of its own for the field's response): 27 min on 16 vCPUs (Intel Xeon)."]}}